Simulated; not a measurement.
{"formula": "Nb4Mn2In5", "space_group": "P2/m", "property": "Bader charges", "method": {"name": "r²SCAN, with Bader's analysis of the density", "program": "our DFT code", "known_error": "In our tests on over 100 crystals, our DFT code's and VASP's mean charges of an element differed by 0.01 e in the median, and by about 0.3 e at most, in perchlorates, where our DFT code's match a calculation with all the electrons."}, "notes": ["A Bader charge is not an oxidation state: in a salt it's usually smaller, and in an alloy it also counts how the atoms share the space.", "Our own script averages the atoms' charges, and gives any maximum of the density on a bond between two like atoms of a non-metal or metalloid to those atoms.", "Electrons between the atoms, as in an electride, count as an atom's unless the density has a maximum there.", "The remaining notes are on the crystal's structure and ground state.", "r²SCAN can give a metal moments that are too large, or that the real one lacks, and can choose the wrong order."], "structure": {"cell": {"a": 7.356, "b": 3.164, "c": 8.952, "beta": 95.56}, "sites": [["Nb", "2m", 0.2967, 0, 0.5633], ["Nb", "2m", 0.3123, 0, 0.1615], ["Mn", "2n", 0.4247, 0.5, 0.3657], ["In", "1b", 0, 0.5, 0], ["In", "2n", 0.0388, 0.5, 0.3347], ["In", "2n", 0.3454, 0.5, 0.8614]], "relaxed_in": "r²SCAN", "starting_structure": "a calculated one from the Alexandria database"}, "values": {"mean_charges_e": {"Nb": 0.66, "Mn": -0.59, "In": -0.29}, "mean_basin_volumes_Å3": {"Nb": 17.0, "Mn": 13.9, "In": 22.3}}, "ground_state": {"method": "r²SCAN", "program": "our DFT code", "energy_above_hull_meV_per_atom": 107, "magnetic_order": "antiferromagnetic"}, "run_times": {"this_property": ["Our DFT code, r²SCAN single point with Bader charges (22 atoms, 234 k-points, spin-polarised): 2.7 min on 16 vCPUs (AMD EPYC)."]}}